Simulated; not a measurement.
{"material": "amorphous Al₄₇Hf₃₆W₁₇ oxide", "nominal_atomic_percent": {"Al": 16.01, "Hf": 12.27, "O": 65.93, "W": 5.79}, "how_its_cells_were_made": "The learned potential PET-MAD-S 1.6 cooled 6 melts of about 100 atoms (starting temperature 3900 to 4400 K) at 87 to 97 K/ps, with its pressure corrected to DFT's, to 45% of their starting temperature, and then to 300 K in a few ps. VASP, in r²SCAN+rVV10 without spin, then relaxed each glass's atoms and volume at 0 K. Springs kept the hot anions from pairing. So fast a quench leaves more disorder than a real glass has, and the composition may really crystallise or unmix.", "cell": "Number 3 of 6. One cell's values scatter about the glass's.", "atoms_in_the_cell": {"Al": 16, "Hf": 13, "O": 65, "W": 5}, "structure": {"method": "A learned potential's quench, last relaxed in r²SCAN+rVV10 by our DFT code.", "cubic_cell_side_angstrom": 10.517, "positions_angstrom": {"Al": [[5.01, 6.54, 10.39], [3.77, 5.21, 2.81], [0.95, 1.76, 5.04], [5.86, 1.66, 9.06], [5.78, 6.81, 3.19], [6.15, 4.68, 8.28], [10.15, 6.56, 8.74], [3.51, 3.36, 8.38], [5.7, 3.92, 5.04], [0.93, 4.63, 6.85], [5.61, 9.1, 8.61], [0.74, 8.95, 7.27], [7.59, 8.18, 1.24], [9.96, 2.51, 1.4], [4.75, 3.22, 0.83], [9.34, 10.18, 4.01]], "Hf": [[9.16, 3.21, 8.85], [1.14, 4.11, 3.18], [6.1, 9.74, 4.23], [7.39, 4.82, 0.8], [6.84, 1.16, 1.72], [8.71, 6.67, 3.83], [3.51, 0.08, 7.01], [1.45, 1.22, 9.38], [1.76, 4.71, 10.31], [3.71, 1.54, 4.04], [5.44, 6.69, 6.32], [2.79, 8.35, 9.51], [0.59, 6.96, 1.73]], "O": [[7.26, 9.85, 0.63], [8.82, 1.17, 0.96], [2.6, 10.37, 10.45], [0.83, 1.21, 0.92], [2.29, 0.88, 5.57], [8.8, 2.81, 6.79], [2.54, 5.24, 4.16], [0.68, 6.14, 5.86], [10.37, 5.73, 3.19], [9.84, 1.12, 4.93], [9.03, 3.68, 0.4], [4.38, 2.86, 5.26], [6.34, 8.22, 7.26], [5.33, 1.62, 0.23], [0.58, 3.43, 5.56], [9.19, 7.66, 1.94], [9.86, 9.33, 10.18], [7.34, 5.75, 2.73], [7.35, 9.97, 5.79], [5.22, 0.29, 8.21], [1.79, 7.64, 3.39], [2.13, 5.5, 1.75], [5.34, 0.73, 2.99], [6.21, 4.79, 6.48], [6.64, 3.15, 1.71], [7.54, 9.6, 8.7], [7.1, 2.85, 4.58], [8.81, 7.31, 7.88], [0.14, 6.13, 10.41], [1.66, 8.45, 0.91], [9.68, 9.54, 6.97], [5.18, 5.36, 4.15], [1.79, 2.22, 3.56], [9.69, 3.0, 3.18], [3.28, 3.37, 10.18], [10.15, 4.95, 8.0], [0.84, 3.61, 1.3], [7.81, 0.16, 3.29], [5.25, 3.15, 8.31], [1.71, 8.66, 5.83], [4.59, 0.04, 5.31], [7.66, 4.58, 9.12], [9.93, 1.08, 8.93], [2.91, 1.77, 8.07], [3.09, 6.42, 10.02], [6.79, 8.26, 2.82], [9.25, 8.52, 4.72], [8.84, 4.83, 4.99], [4.83, 8.36, 10.05], [3.94, 3.46, 2.4], [3.85, 8.76, 7.8], [2.36, 4.54, 7.86], [7.6, 1.74, 9.19], [1.67, 10.14, 8.1], [7.51, 7.04, 5.51], [5.18, 7.91, 4.58], [1.03, 7.62, 8.39], [0.69, 3.12, 9.35], [6.93, 6.84, 0.3], [0.16, 9.99, 2.78], [5.46, 4.71, 0.08], [5.27, 6.17, 8.42], [4.66, 6.46, 1.88], [3.44, 6.63, 6.11], [2.91, 10.42, 2.73]], "W": [[8.18, 8.51, 6.6], [2.04, 7.01, 5.07], [8.64, 0.01, 9.84], [8.83, 3.07, 5.0], [1.58, 10.18, 1.64]]}}, "density": {"method": "The volume that VASP's r²SCAN+rVV10 gave after the learned potential's quench.", "known_error": "It was 4% from the measured density (root mean square) in 45 oxide glasses and dense films.", "g_per_cm3": 6.73}, "thermal_conductivity": {"method": "Calculated by the harmonic theory of Allen and Feldman, in r²SCAN+rVV10 without spin, by our plane-wave PAW DFT code. That relaxed the cell's atoms again at its volume, to 0.003 eV/Å, and found its force constants by perturbation theory, at 500 eV and Γ. They were interpolated to 4×4×4 wavevectors, with the long-ranged forces of the Born charges. A mode's diffusivity sums its couplings to the others by the heat flux, and we gave that sum's delta function a Gaussian's standard deviation of 1.3 meV, which is four spacings of the lower half of the modes. The modes have Bose–Einstein statistics, and the structure is frozen at every temperature. Anharmonicity, the long free paths of sound waves, any electrons' heat and a film's interfaces are left out.", "known_error": "It usually reads low, and it failed its check on films. For about 55 bulk oxide glasses at room temperature, it gave a median 0.8 of the measured value, and 0.65 to 1.1 for eight in ten. About a quarter of those were measured as diffusivities, which we multiplied by our own heat capacities. For 19 oxide and nitride films the median was 0.8 too, but that range was 0.5 to 1.6, and it predicted the changes between one laboratory's films no better than assuming none. In–Zn and In–Ga–Zn oxides read 0.45 to 0.75, and no oxide of Hf or Zr could be checked. Other temperatures are nearly unchecked, and the cold values can be much lower still, as Si₃N₄'s was at 100 K.", "at_300_k_w_per_m_k": 0.801, "along_x_y_and_z_at_300_k_w_per_m_k": [0.844, 0.785, 0.774], "by_temperature_w_per_m_k": {"100 K": 0.349, "150 K": 0.51, "200 K": 0.635, "250 K": 0.73, "300 K": 0.801, "400 K": 0.894, "500 K": 0.948, "600 K": 0.981}}, "dielectric_response": {"method": "Perturbation theory in r²SCAN+rVV10 by our DFT code, on a shifted 2×2×2 mesh, with the ions' part from the harmonic modes at Γ. One soft mode can dominate that part in a cell.", "known_error": "These weren't themselves checked against measurements. In 356 oxide cells both constants were a median 2% above those of a method in VASP, whose static constant erred by about 25% against measured oxides. That one was 1.6 to 1.8 times too high for five of nine films with much La or Zr, and only 0.4 to 0.6 of the four highest measured constants, those of Nb₂O₅, SrTa₂O₆, LaLuO₃ and a bismuth borate.", "electronic_dielectric_constant": 3.81, "static_dielectric_constant": 13.7, "mean_born_charges_e": {"Al": 2.99, "Hf": 4.94, "O": -2.16, "W": 5.69}}, "run_times": ["r²SCAN+rVV10 relaxation, perturbation theory with a field and Allen–Feldman sums in our DFT code (99 atoms): 498 s on 16 vCPUs (AMD EPYC)."]}